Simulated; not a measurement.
{"formula": "Ti7Sn3O20", "space_group": "Cmmm", "property": "Seebeck coefficient against doping and temperature", "of": {"carriers": "electrons"}, "method": {"name": "Boltzmann equation at a constant relaxation time, on HSE06's bands with spin–orbit coupling, as our own script fitted them to its levels and r²SCAN's", "program": "The DFT code and BoltzTraP2 26.3.1", "known_error": "In our only tests with gaps over 1 eV in r²SCAN, on three oxides and TiCoSb, whose gaps reach 2.2 eV, it fell short of all 14 measured coefficients, typically by a third. Our checks add no k-points between the lines that a note describes, so a value can occasionally be off by several times what they show, above all where many bands cross near an edge, as in a supercell."}, "notes": ["Each mass is that of one parabolic band with as many electrons and the same conductivity or Seebeck coefficient.", "The values without an axis are for grains of all orientations side by side.", "While one sign of carrier conducts, the coefficient depends on how the relaxation time changes with energy, and not on its length. The second set of values has scattering in proportion to the density of states, which in doped crystals missed measurements by more, nearly always falling short, and sometimes had the wrong sign.", "The highest power factor is sought among the dopings of 10¹⁷ to 10²¹ per cm³ that give the coefficient the carriers' own sign, and leave the Fermi level within 0.5 eV of the gap.", "Doping only moves the Fermi level in the static crystal's bands, which is crude at 10²¹ per cm³. Phonon drag and polarons are left out, and whether the crystal can be so doped or so heated isn't calculated.", "The remaining notes are on the crystal's structure and ground state.", "The gap in r²SCAN is typically 20 to 30% too narrow, by our tests."], "structure": {"cell": {"a": 6.573, "b": 6.572, "c": 15.153}, "sites": [["Ti", "2a", 0, 0, 0], ["Ti", "4k", 0, 0, 0.4005], ["Ti", "4l", 0, 0.5, 0.0971], ["Ti", "4l", 0, 0.5, 0.2982], ["Sn", "2c", 0.5, 0, 0.5], ["Sn", "4k", 0, 0, 0.2], ["O", "4g", 0.3055, 0, 0], ["O", "4j", 0, 0.1879, 0.5], ["O", "8n", 0, 0.1994, 0.0951], ["O", "8n", 0, 0.2005, 0.3036], ["O", "8o", 0.2998, 0, 0.3956], ["O", "8o", 0.312, 0, 0.1984]], "relaxed_in": "r²SCAN", "starting_structure": "a calculated one from the Materials Project"}, "values": {"net_doping_per_cm3": [1e+18, 1e+19, 1e+20, 1e+21], "seebeck_coefficient_microvolt_per_K": {"300 K": [-517, -321, -143, -32], "600 K": [-610, -413, -222, -78], "900 K": [-672, -474, -280, -120]}, "seebeck_coefficient_with_scattering_by_density_of_states_microvolt_per_K": {"300 K": [-464, -269, -97, 13], "600 K": [-549, -352, -161, -4], "900 K": [-602, -404, -209, -35]}, "seebeck_coefficient_by_axis_microvolt_per_K": {"a": {"300 K": [-517, -321, -144, -51], "600 K": [-621, -424, -235, -95], "900 K": [-687, -489, -295, -129]}, "b": {"300 K": [-509, -313, -136, -43], "600 K": [-612, -415, -228, -124], "900 K": [-704, -506, -316, -179]}, "c": {"300 K": [-518, -322, -144, -11], "600 K": [-603, -405, -212, -49], "900 K": [-653, -455, -260, null]}}, "conductivity_over_relaxation_time_1e18_per_ohm_m_s": {"300 K": [0.026, 0.26, 2.5, 16], "600 K": [0.022, 0.22, 2.1, 14], "900 K": [0.018, 0.18, 1.7, 12]}, "conductivity_over_relaxation_time_by_axis_1e18_per_ohm_m_s": {"a": {"300 K": [0.026, 0.26, 2.5, 20], "600 K": [0.023, 0.23, 2.2, 18], "900 K": [0.02, 0.2, 1.9, 15]}, "b": {"300 K": [0.0097, 0.096, 0.88, 5.4], "600 K": [0.0079, 0.079, 0.75, 5.6], "900 K": [0.0067, 0.067, 0.65, 5.6]}, "c": {"300 K": [0.042, 0.42, 4.1, 22], "600 K": [0.036, 0.36, 3.4, 19], "900 K": [0.027, 0.26, 2.5, 16]}}, "fermi_level_above_the_conduction_band_bottom_eV": {"300 K": [-0.09, -0.03, 0.05, 0.24], "600 K": [-0.24, -0.12, 0.01, 0.21], "900 K": [-0.42, -0.24, -0.06, 0.18]}, "conductivity_mass_in_electron_masses": {"300 K": [1.1, 1.1, 1.1, 1.8], "600 K": [1.3, 1.3, 1.3, 2.0], "900 K": [1.6, 1.6, 1.7, 2.3]}, "seebeck_mass_in_electron_masses": {"300 K": [1.2, 1.2, 1.2, 1.1], "600 K": [1.2, 1.2, 1.2, 1.4], "900 K": [1.3, 1.3, 1.3, 1.5]}, "highest_power_factor_over_relaxation_time_1e10_W_per_m_K2_s": {"300 K": 5.1, "600 K": 12, "900 K": 18}, "doping_at_that_power_factor_per_cm3": {"300 K": 1e+20, "600 K": 2e+20, "900 K": 5e+20}, "seebeck_coefficient_at_that_power_factor_microvolt_per_K": {"300 K": -133, "600 K": -156, "900 K": -160}, "gap_of_these_bands_eV": 3.3}, "ground_state": {"method": "r²SCAN", "program": "dft", "energy_above_hull_meV_per_atom": 37, "magnetic_order": "none"}, "notes_on_the_results": {"notes": ["The bands are r²SCAN's, corrected by a fit to HSE06's own levels at 37 k-points. Near the edges the fit misses a point that is left out of it by about 4 meV, on average.", "The bands have a gap of 3.30 eV, against a gap of 2.11 eV in r²SCAN with spin–orbit coupling.", "The sums count the calculated bands' states within 1.2 eV of the band edges, with BoltzTraP2's limit on the Fermi function's argument (fd._FD_XMAX) set to 60. For the second set, our script finds the mean squared velocity at each energy in bins of 0.005 meV, on up to eight randomly shifted k-meshes.", "BoltzTraP2 interpolated the bands from 324 k-points that symmetry leaves distinct, and misses further points near the edges by about 1 meV. The crystal's lattice planes lie up to 15.2 Å apart, so each k-point near a band edge was put on a line of 16 across the zone, at right angles to those planes. As a check, the sums were repeated with lines of half as many, and with a Fourier series that is smoother from one line to the next, each time with other random shifts. That changes the given tables of Seebeck coefficients and conductivities by 4% or less, with a coefficient's size taken as at least 86 μV/K and at most 500. Any that it changes by over 5%, or doesn't give, is null, as is an axis's coefficient wherever its conductivity is. So is any mass or power factor that rests on one, or itself changes by over 10%, or whose best doping isn't settled."]}, "run_times": {"this_property": ["r²SCAN+SOC single point with band energies, 6 runs (30 atoms, 32 k-points): from 19 s (bands at 7 k-points) to 44 s (bands at 31 k-points) on 16 vCPUs (AMD EPYC), summing to 3.4 min.", "Gaussian-process model of a hybrid's correction to the bands, 3 runs: 1 to 2 s each on 4 vCPUs (AMD EPYC), summing to 5 s.", "HSE06+SOC single point with band energies, 5 runs (30 atoms, 16 k-points, bands at 6 k-points, light settings): 83 s to 1.8 min each on 32 vCPUs (AMD EPYC), summing to 8.0 min.", "r²SCAN+SOC single point with band energies, 5 runs (30 atoms, 32 k-points): from 50 s (bands at 49 k-points) to 4.4 min (bands at 50 k-points) on 16 vCPUs (Intel Xeon), summing to 10 min.", "BoltzTraP2, band interpolation and Boltzmann transport, 3 runs (30 atoms, 22 bands): from 21 s (177 irreducible k-points) to 39 s (324 irreducible k-points) on 4 vCPUs (AMD EPYC), summing to 95 s.", "Together these used 8.1 vCPU-hours."]}}